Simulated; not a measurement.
{"material": "Pnma SrRuO₃(010) on P6₃mc MoN(10-10)", "family": "joints between two conductors", "design": {"substrate": "MoN", "film": "SrRuO3", "fit": 1}, "method": "One abrupt interface between two stoichiometric slabs in vacuum, at 0 K, with the film strained to the substrate. Indices are on the axes of each space group's standard setting. Each crystal was relaxed beforehand in r²SCAN+rVV10 in VASP. The learned potential PET-MAD ranked its faces and endings, and with D3 chose the arrangement, and but for magnetic metals and some other magnets set the film's thinning and inner displacements and each slab's far face, which DFT holds as they are. r²SCAN+rVV10 in our DFT code (PAW, 480 eV, dipole correction) relaxed up to 6 Å on each side of the interface, and the same atoms of each slab alone, for up to three pairs of endings. The values are those of the pair with the highest work of separation less the cost of its two cuts, which is the potential's less what the bare slabs gain in DFT. That pair's bare substrate is then looked up in a table, made once beforehand, of the slabs that this library's calculations relaxed for the same cut of that face. The lowest in the same cell and on the same k-mesh is taken, unless one on another mesh, or in a smaller cell that tiles this one, is clearly lower. Any with more paired anions is passed over. The table's slab is run as it stands, in this cell and on this k-mesh, and here it's 0.17 J/m² lower than the search's own. So the work of separation, the substrate's bare levels and the contact potential are that slab's. The bare film is the search's own, and may not be its lowest.", "check_against_measurements": {"summary": "The works were compared with published values for 30 pairs. The 6 pairs of solid elements, whose values rest on estimated surface energies, were 0.27 J/m² off (root mean square), but the 24 of a metal on a carbide, nitride or boride, mostly measured as liquid drops and then raised by 28% (the median by which the solid metals' calculated surface energies exceed their liquids' measured surface tensions), were 1.3 J/m² too high on average, and their differences hardly beat predicting none (1.15 against 1.26 J/m²). The work functions of 41 faces, nearly all of elements, were 0.31 eV off, and 0.11 eV too low on average. Works between other compounds, and the distance, are unchecked. About a fifth of the library was added after this comparison: most of its magnets, ordered alloys and semimetals, every crystal of over 24 atoms, and those with Pr, Nd or a noble gas.", "properties": {"work of separation": {"bar": "missed, with an error in a change of 1.18 J/m², against a bar of 0.45 and 1.44 for predicting no change", "least_change_taken_as_resolved": "1.45 J/m²"}, "contact potential": {"bar": "missed, with an error in a change of 0.41 eV, against a bar of 0.30 and 0.82 for predicting no change", "least_change_taken_as_resolved": "0.45 eV"}}}, "warnings": ["Nothing tests how far the two crystals would react in time, or whether this interface could be grown. Other faces, endings or oxygen contents can give very different values."], "caution": "Some of these results are doubtful; see the notes after them.", "substrate": {"formula": "MoN", "space_group": "P6_3mc", "lattice_lengths_A": [5.733, 5.733, 5.637], "face": "(10-10)", "cells_in_the_ending": 1, "outer_planes_before_relaxing": "N₂, Mo₄ at 0.8 Å, N₂ at 1.7 Å, N₂ at 2.5 Å", "on_the_relaxed_bare_face": "each element's outermost atom lies at a depth of 0.0 Å for N and 0.7 Å for Mo", "bare_work_function_eV": 4.8}, "film": {"formula": "SrRuO3", "space_group": "Pnma", "lattice_lengths_A": [5.531, 7.848, 5.568], "face": "(010)", "cells_in_the_ending": 1, "outer_planes_before_relaxing": "Ru₂O₂, O₂ at 0.5 Å, Sr₂O₂ at 2.2 Å", "on_the_relaxed_bare_face": "each element's outermost atom lies at a depth of 0.0 Å for O, 0.3 Å for Ru and 2.0 Å for Sr", "note": "The lattice lengths are the unstrained crystal's, and the bare levels the strained film's.", "bare_work_function_eV": 4.94}, "fit": "1 cell of SrRuO₃(010) on 1 of MoN(10-10), with [100] along [0001], in 32.3 Å² and 78 atoms; the film is strained by +3.0% and +1.9% in the plane and −2.7% along its normal", "values": {"work_of_separation_J_per_m2": 3.19, "shortest_distance_across_A": 1.92, "contact_potential_eV": 0.14}, "standard_errors": {"work_of_separation_J_per_m2": 0.06, "contact_potential_eV": 0.19}, "definitions": {"work_of_separation_J_per_m2": "The energy to part the interface into two relaxed slabs, with the film still strained.", "shortest_distance_across_A": "The shortest distance between an atom of the substrate and one of the film.", "contact_potential_eV": "The film's work function less the substrate's, on the bare faces that join.", "standard_errors": "Rough allowances for tied endings or joined cells, a field in a slab, charge in r²SCAN's bands or a semimetal's gap on the k-mesh. They aren't statistical, and leave out the method's own error."}, "search": ["the learned potential PET-MAD, with D3's dispersion, relaxed 64 placings of 4 pairs of endings, and has a work of separation of 3.51 J/m² for this one, against its own bare slabs", "MoN ends, before relaxing and in one cell of its face, in N₂, Mo₄ at 0.8 Å, N₂ at 1.7 Å, N₂ at 2.5 Å", "SrRuO₃ ends, before relaxing and in one cell of its face, in Ru₂O₂, O₂ at 0.5 Å, Sr₂O₂ at 2.2 Å", "in the search, ferromagnetic SrRuO₃ kept its bulk's structure throughout"], "other_endings": ["with MoN ending in another arrangement of the same planes, the search's own cells rank 0.06 J/m² behind in the same DFT, and that pair was taken no further", "another pair of endings ties with the first, in this ranking or in the potential's alone, so its values could have come first"], "bonding": "shortest distance across 1.92 Å (O–Mo, the film's atom first); contacts within 1.17 times their covalent radii and 0.7 Å of both atoms' shortest: O–Mo 9.3 per nm² at 1.92–2.03 Å, Ru–N 3.1 per nm² at 2.00 Å, Ru–Mo 3.1 per nm² at 3.03 Å", "structure": {"cell_A": [[5.637, 0.0, 0.0], [0.0, 5.733, 0.0], [0.0, 0.0, 38.4]], "symbols": "N N Mo Mo Mo Mo N N N N Mo Mo Mo Mo N N N N Mo Mo Mo Mo N N N N Mo Mo Mo Mo N N N N Mo Mo Mo Mo N N N N Mo Mo Mo Mo N N Sr Sr O O O O Ru Ru O O Sr Sr O O O O Ru Ru O O Sr Sr O O O O Ru Ru O O", "substrate_atoms": 48, "positions_from_the_learned_potential_A": [[4.26, 2.86, 6.76], [4.22, 5.73, 6.75], [5.54, 4.35, 7.5], [5.55, 1.38, 7.5], [2.9, 1.47, 7.51], [2.9, 4.26, 7.51], [1.39, 2.86, 7.98], [1.44, 5.73, 7.98], [4.24, 4.29, 9.06], [4.24, 1.43, 9.06], [2.78, 2.87, 9.76], [2.8, 5.72, 9.8], [0.05, 0.0, 9.8], [0.02, 2.86, 9.88], [1.44, 4.3, 10.67], [1.45, 1.43, 10.67], [4.29, 5.73, 11.48], [4.11, 2.87, 11.49], [0.01, 1.55, 12.27], [0.01, 4.18, 12.27], [2.83, 4.42, 12.41], [2.83, 1.32, 12.41], [1.28, 5.73, 13.17], [1.46, 2.87, 13.17], [4.27, 1.43, 14.0], [4.27, 4.3, 14.0], [2.83, 0.0, 14.69], [2.79, 2.87, 14.82], [5.61, 2.87, 14.82], [0.01, 0.0, 14.96], [1.46, 1.42, 15.65], [1.46, 4.31, 15.62], [4.29, 2.85, 16.48], [4.09, 0.01, 16.46], [5.62, 4.41, 17.2], [0.01, 1.31, 17.23], [2.84, 1.55, 17.38], [2.8, 4.17, 17.3], [1.29, 2.87, 17.96], [1.53, 5.7, 18.05], [4.21, 4.33, 18.9], [4.18, 1.46, 19.13], [2.58, 2.97, 19.64], [2.66, 5.64, 19.89], [5.37, 5.65, 19.96], [5.35, 2.95, 20.33], [1.19, 4.26, 20.32], [1.23, 1.46, 20.15], [3.8, 1.65, 31.65], [0.98, 4.48, 31.65], [1.13, 1.32, 31.65], [3.95, 4.82, 31.65], [2.35, 3.23, 29.96], [5.17, 2.9, 29.96], [3.93, 4.5, 29.74], [1.11, 1.63, 29.74], [5.5, 0.03, 29.52], [2.68, 0.37, 29.52], [4.05, 1.61, 27.83], [1.23, 4.52, 27.83], [1.09, 1.95, 27.83], [3.9, 4.18, 27.83], [2.68, 0.37, 26.14], [5.5, 0.03, 26.14], [1.11, 1.63, 25.92], [3.93, 4.5, 25.92], [5.17, 2.9, 25.7], [2.35, 3.23, 25.7], [3.8, 1.65, 24.01], [0.98, 4.48, 24.01], [1.13, 1.32, 24.01], [3.95, 4.82, 24.01], [2.35, 3.23, 22.32], [5.17, 2.9, 22.32], [3.93, 4.5, 22.1], [1.11, 1.63, 22.1], [5.5, 0.03, 21.88], [2.68, 0.37, 21.88]], "relaxed_positions_A": [[4.26, 2.86, 6.76], [4.22, 5.73, 6.75], [5.54, 4.35, 7.5], [5.55, 1.38, 7.5], [2.9, 1.47, 7.51], [2.9, 4.26, 7.51], [1.39, 2.86, 7.98], [1.44, 5.73, 7.98], [4.24, 4.29, 9.06], [4.24, 1.43, 9.06], [2.78, 2.87, 9.76], [2.8, 5.72, 9.8], [0.05, 0.0, 9.8], [0.02, 2.86, 9.88], [1.44, 4.3, 10.67], [1.45, 1.43, 10.67], [4.29, 5.73, 11.48], [4.11, 2.87, 11.49], [0.01, 1.55, 12.27], [0.01, 4.18, 12.27], [2.83, 4.42, 12.41], [2.83, 1.32, 12.41], [1.28, 5.73, 13.17], [1.46, 2.87, 13.17], [4.27, 1.43, 14.0], [4.27, 4.3, 14.0], [2.83, 0.0, 14.69], [2.79, 2.87, 14.82], [5.61, 2.87, 14.82], [0.01, 0.0, 14.96], [1.47, 1.42, 15.64], [1.46, 4.31, 15.61], [4.31, 2.85, 16.49], [4.12, 0.01, 16.47], [5.66, 4.43, 17.21], [0.04, 1.32, 17.19], [2.85, 1.54, 17.39], [2.84, 4.17, 17.29], [1.31, 2.86, 17.95], [1.54, 5.73, 18.03], [4.28, 4.34, 18.94], [4.2, 1.46, 19.11], [2.57, 3.09, 19.59], [2.64, 5.72, 19.82], [5.34, 5.76, 20.12], [5.28, 2.9, 20.36], [1.07, 4.27, 20.25], [1.24, 1.54, 20.2], [3.75, 1.62, 31.79], [0.93, 4.45, 31.79], [1.08, 1.29, 31.79], [3.9, 4.79, 31.79], [2.3, 3.21, 30.1], [5.12, 2.87, 30.1], [3.88, 4.47, 29.88], [1.06, 1.61, 29.88], [5.45, 0.01, 29.66], [2.63, 0.34, 29.66], [4.0, 1.59, 27.97], [1.19, 4.49, 27.97], [1.04, 1.92, 27.97], [3.86, 4.16, 27.97], [2.6, 0.29, 26.3], [5.42, 0.04, 26.28], [1.07, 1.6, 26.04], [3.87, 4.46, 26.02], [5.17, 2.91, 25.76], [2.35, 3.16, 25.82], [3.76, 1.57, 24.11], [0.92, 4.47, 24.14], [1.16, 1.2, 24.14], [3.91, 4.82, 24.1], [2.32, 3.15, 22.57], [5.04, 2.85, 22.27], [3.73, 4.44, 22.04], [1.09, 1.64, 22.19], [5.33, 0.05, 22.03], [2.68, 0.38, 21.81]], "largest_force_eV_per_A": 0.07}, "notes_on_the_results": {"warnings": ["Alone, the slab of MoN has rearranged, moving an atom of N by 1.4 Å. Its bare levels are that slab's, and the work is measured against it.", "The method joins the film to the table's slab again only where under 0.5 J/m² of work is left, so this joined cell is the search's own, and may not be the lowest. A lower one would have a higher work, and could have another line-up and dipole.", "The comparison with measurements had each search's own bare slabs and joined cell, so it doesn't test a work that is found this way."]}, "run_times": ["structure search with the learned potential PET-MAD and D3 (78 atoms): 225 s on 16 vCPUs (AMD EPYC).", "r²SCAN+rVV10 relaxation of a slab in our DFT code, 5 runs (30 to 78 atoms): 136 to 1,283 s each on 16 vCPUs (Intel Xeon).", "r²SCAN+rVV10 single point of a slab in our DFT code, 5 runs (30 to 78 atoms): 40 to 289 s each on 16 vCPUs (Intel Xeon).", "r²SCAN+rVV10 single point of the table's slab in our DFT code (48 atoms): 37 s on 16 vCPUs (AMD EPYC)."]}